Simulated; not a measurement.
{"formula": "Ba3MgSb2O9", "space_group": "P6_3/mmc", "property": "relaxed structure and ground state", "method": {"name": "B3LYP", "program": "dft", "in_general": "The crystal is relaxed with density functional theory in a plane-wave PAW code, using B3LYP, a hybrid functional that was fitted to molecules, with a fifth of exact exchange, with spin. DFT starts from a learned potential's guess (PET-MAD or PET-OMat) where that lies near the starting structure, and from the starting structure too where the guess goes far. A few collinear magnetic orders are tried wherever a moment survives, and the relaxation keeps the starting symmetry unless such an order lowers it. All this is at 0 K, for perfectly ordered crystals, without zero-point energy, spin–orbit coupling, a Hubbard U or long-range dispersion forces. Here r²SCAN relaxes each crystal first and searches its magnetic orders. B3LYP then relaxes it again on a coarser k-mesh, and its energy is corrected to the usual mesh by the change that r²SCAN shows between the two. In HSE06, where we tested it, that leaves an error of about 2 meV per atom in an insulator, and up to 20 in a metal. Where both functionals give a crystal no moments and a gap of over 0.15 eV, and r²SCAN shows that the coarser mesh displaces its structure, that is corrected in the same way."}, "structure": {"cell": {"a": 5.919, "c": 14.607}, "sites": [["Ba", "2b", 0, 0, 0.25], ["Ba", "4f", "1/3", "2/3", 0.089], ["Mg", "2a", 0, 0, 0], ["Sb", "4f", "1/3", "2/3", 0.6512], ["O", "6h", 0.5199, 0.0398, 0.25], ["O", "12k", 0.17, 0.34, 0.5842]], "relaxed_in": "B3LYP", "starting_structure": "a measured one from the Crystallography Open Database", "before_relaxation": {"space_group": "P6_3/mmc", "cell": {"a": 5.844, "c": 14.409}, "sites": [["Ba", "2b", 0, 0, 0.25], ["Ba", "4f", "1/3", "2/3", 0.0911], ["Mg", "2a", 0, 0, 0], ["Sb", "4f", "1/3", "2/3", 0.6507], ["O", "6h", 0.5192, 0.0384, 0.25], ["O", "12k", 0.1695, 0.339, 0.5839]]}}, "values": {"volume_Å3_per_atom": 14.77, "density_g_per_cm3": 6.17, "band_gap_eV": 4.87, "least_direct_gap_eV": 4.87, "magnetic_order": "none"}, "measured": ["Measured at an unlisted temperature: a = 5.844 Å and c = 14.409 Å (Lufaso et al., Chemistry of Materials, 2005; COD 4000604). The relaxed volume is 4.0% larger. In the measured cell, the relaxed fractional coordinates put every atom within 0.03 Å of its measured place."], "notes_on_the_results": {"notes": ["Relaxed Ba₃MgSb₂O₉: space group P6_3/mmc, 30 atoms in the primitive cell, 14.77 Å³ per atom, 6.17 g/cm³", "Neighbours: Ba1 has 12 O (6 at 2.97 and 6 at 2.98 Å) [BaO₁₂ anticuboctahedron]. Ba2 has 12 O (6 at 2.96 and 6 at 3.03 Å) [BaO₁₂ cuboctahedron]. Mg has 6 O at 2.13 Å [MgO₆ octahedron]. Sb has 6 O (3 at 1.94 and 3 at 2.08 Å) [SbO₆ octahedron, angles 77 to 97°]. O1 has 2 Sb at 2.08 Å (88° apart) and 4 Ba (2 at 2.97 and 2 at 3.03 Å). O2 has 1 Sb at 1.94 Å, 1 Mg at 2.13 Å and 4 Ba (2 at 2.96, 1 at 2.98 and 1 at 3.03 Å). The shortest Sb–Sb distance is 2.89 Å, Ba–Sb 3.51 Å and Ba–Mg 3.65 Å.", "Elemental Sb couldn't be calculated in B3LYP, so there is no formation energy.", "Magnetism: no moments.", "r²SCAN had relaxed the crystal to 14.33 Å³ per atom.", "Band gap (B3LYP): 4.87 eV, direct, at Γ. On this structure r²SCAN's gap is 3.58 eV, and direct."]}, "run_times": {"this_calculation": ["r²SCAN single point, 2 runs (30 atoms): 13 s (18 k-points) and 31 s (32 k-points, spin-polarised) on 4 vCPUs (Intel Xeon).", "r²SCAN single point, 2 runs (30 atoms, 147 k-points): 8 to 13 s each on 16 vCPUs.", "r²SCAN relaxation (30 atoms, 32 k-points, 6 steps): 14 s on 16 vCPUs (Intel Xeon).", "B3LYP relaxation (30 atoms, 18 k-points, 6 steps): 2.1 min on 16 vCPUs (Intel Xeon).", "r²SCAN single point with band energies (30 atoms, 32 k-points, bands at 40 k-points): 9 s on 16 vCPUs (AMD EPYC).", "r²SCAN single point with band energies (30 atoms, 32 k-points, bands at 3 k-points): 15 s on 4 vCPUs (Intel Xeon).", "B3LYP single point with band energies (30 atoms, 32 k-points, bands at 1 k-point): 56 s on 16 vCPUs (Intel Xeon).", "Together these used 64 vCPU-minutes."]}}